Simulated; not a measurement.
{"formula": "KAlP2S7", "space_group": "C2", "property": "Bader charges", "method": {"name": "r²SCAN, with Bader's analysis of the density", "program": "our DFT code", "known_error": "In our tests on over 100 crystals, our DFT code's and VASP's mean charges of an element differed by 0.01 e in the median, and by about 0.3 e at most, in perchlorates, where our DFT code's match a calculation with all the electrons."}, "notes": ["Sites are numbered by element in the order of the structure's list, and are given only where an element's atoms differ by 0.05 e or more.", "A Bader charge is not an oxidation state: in a salt it's usually smaller, and in an alloy it also counts how the atoms share the space.", "Our own script averages the atoms' charges, and gives any maximum of the density on a bond between two like atoms of a non-metal or metalloid to those atoms.", "The remaining notes are on the crystal's structure and ground state.", "The gap in r²SCAN is typically 20 to 30% too narrow, by our tests."], "values": {"mean_charges_e": {"K": 0.88, "Al": 2.36, "P": 1.6, "S": -0.92}, "charges_of_unlike_sites_e": {"S1": -0.63, "S2": -0.98, "S3": -0.97, "S4": -0.96}, "mean_basin_volumes_Å3": {"K": 23.3, "Al": 4.7, "P": 10.3, "S": 30.4}}, "structure": {"cell": {"a": 8.559, "b": 9.685, "c": 6.43, "beta": 97.01}, "sites": [["K", "2a", 0, 0, 0], ["Al", "2b", 0, 0.602, 0.5], ["P", "4c", 0.2029, 0.2561, 0.5758], ["S", "2b", 0, 0.1276, 0.5], ["S", "4c", 0.147, 0.4299, 0.7236], ["S", "4c", 0.1631, 0.6298, 0.2235], ["S", "4c", 0.1805, 0.7733, 0.6773]], "relaxed_in": "r²SCAN", "starting_structure": "a calculated one from the Open Quantum Materials Database"}, "ground_state": {"method": "r²SCAN", "program": "our DFT code", "energy_above_hull_meV_per_atom": 0, "magnetic_order": "none"}, "run_times": {"this_property": ["Our DFT code, r²SCAN single point with Bader charges (11 atoms, 150 k-points): 36 s on 4 vCPUs (Intel Xeon)."]}}